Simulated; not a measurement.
{"formula": "TiTa2O6", "space_group": "C2/m", "property": "dielectric response", "method": {"name": "PBEsol+U (U = 4 eV on Ti) perturbation theory, at 0 K", "program": "dft", "known_error": "In our tests of PBEsol on magnetic insulators, nearly all with a U, the electronic permittivity was typically 17% above the measured one (17 crystals, whose mean errors ran from 5 to 40%), and the static one typically 15% off, mostly too high, and at worst by about 43% (19, many measured at room temperature)."}, "notes": ["The values leave out spin–orbit coupling.", "The remaining notes are on the crystal's structure and ground state.", "r²SCAN+U can choose the wrong magnetic order, or give one to a crystal that really has none.", "A U can give moments to a compound with one d electron that really has none, as it does the metal SrVO₃, and VO₂, whose ions really pair."], "structure": {"cell": {"a": 9.036, "b": 6.807, "c": 7.383, "beta": 114.06}, "sites": [["Ti", "4i", 0.3387, 0, 0.3366], ["Ta", "2a", 0, 0, 0], ["Ta", "2c", 0, 0, 0.5], ["Ta", "4i", 0.323, 0, 0.8147], ["O", "4g", 0, 0.2999, 0], ["O", "4i", 0.0903, 0, 0.2946], ["O", "4i", 0.2253, 0, 0.0228], ["O", "4i", 0.4305, 0, 0.64], ["O", "8j", 0.1702, 0.2099, 0.6703]], "relaxed_in": "r²SCAN+U (U = 1.4 eV on Ti)", "starting_structure": "a calculated one from the Materials Project"}, "values": {"static_permittivity": null, "electronic_permittivity": null, "ionic_permittivity": null, "refractive_index": null, "principal_refractive_indices": null, "birefringence": null, "reflectance_below_the_gap": null, "electronic_polarisability_Å3_per_formula_unit": null, "static_permittivity_tensor": null, "electronic_permittivity_tensor": null, "born_charges_e": null, "infrared_active_frequencies_cm-1": null, "permittivity_that_each_adds": null, "other_optical_frequencies_cm-1": null, "highest_polar_longitudinal_frequency_cm-1": null}, "ground_state": {"method": "r²SCAN+U", "program": "dft", "energy_above_hull_meV_per_atom": 35, "magnetic_order": "antiferromagnetic"}, "notes_on_the_results": {"notes": ["No permittivity is given. In r²SCAN+U the gap is under 0.3 eV, so the crystal was relaxed again in PBEsol+U, with a U of 4 eV on Ti. These results are for that crystal, and the structure that is given is the one from which it began. The new cell is the same size. In PBEsol+U the crystal has no gap, so it screens a steady field completely."]}, "run_times": {"this_property": ["PBEsol+U single point, 4 runs (18 atoms, spin-polarised): from 17 s (30 k-points, light settings) to 24 s (48 k-points) on 4 vCPUs (Intel Xeon), summing to 82 s.", "PBEsol+U single point (18 atoms, 432 k-points, spin-polarised): 47 s on 16 vCPUs (Intel Xeon).", "PBEsol+U search for the lowest filling of the orbitals, 2 runs (18 atoms, 16 k-points, spin-polarised, light settings): 9 to 67 s each on 4 vCPUs (Intel Xeon).", "PBEsol+U relaxation, 2 runs (18 atoms, spin-polarised): 34 s (196 k-points, 6 steps) and 40 s (100 k-points, 7 steps) on 16 vCPUs.", "PBEsol+U single point with band energies, 3 runs (18 atoms, 432 k-points, spin-polarised): from 38 s (bands at 34 k-points) to 51 s (bands at 332 k-points) on 16 vCPUs, summing to 2.3 min.", "Together these used 79 vCPU-minutes."]}}